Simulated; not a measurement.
{"formula": "Mn3Pt4Al", "space_group": "I4/mmm", "property": "electric field gradients and quadrupole couplings", "method": {"name": "r²SCAN", "program": "dft", "known_error": "These runs use the DFT code's usual PAW data, as the ground state did."}, "notes": ["The gradients are for atoms at rest. Vzz is the tensor's principal value of largest size. A coupling is the size of eQVzz/h, for the isotope's tabulated quadrupole moment Q (Stone, IAEA, INDC(NDS)-0833, 2021). A site's number counts its element's sites in the structure's order.", "Spin–orbit coupling is left out, which can move the gradients at and beside Pt. In our tests it moved some heavy elements' by next to nothing, and Bi's in Bi₂Se₃ by over half.", "We haven't compared a gradient at Pt with measurement, so the known error doesn't cover it.", "The gradients are those of the magnetic state, whose order, uneven filling of the orbitals or slight distortion can give a site a gradient or an asymmetry that the structure's symmetry forbids. Where it makes a site's atoms differ, the largest is given. An NQR line leaves out the hyperfine field of that order, which would split it.", "The remaining notes are on the crystal's structure and ground state.", "r²SCAN can give a metal moments that are too large, or that the real one lacks, and can choose the wrong order.", "r²SCAN's large moments on Mn made several metals' volumes over 5% too large in our tests."], "caution": "Some of these results are doubtful; see the notes after them.", "structure": {"cell": {"a": 4.058, "c": 14.263}, "sites": [["Mn", "2a", 0, 0, 0], ["Mn", "4e", 0, 0, 0.2494], ["Pt", "8g", 0, 0.5, 0.121], ["Al", "2b", 0, 0, 0.5]], "relaxed_in": "r²SCAN", "starting_structure": "a calculated one from the Alexandria database"}, "values": {"sites": {"Mn1": {"Vzz_1e21_V_per_m2": -2.39, "asymmetry": 0.08, "isotope": "55Mn", "quadrupole_coupling_size_MHz": 19.1, "highest_NQR_line_MHz": 5.73}, "Mn2": {"Vzz_1e21_V_per_m2": -1.78, "asymmetry": 0.74, "isotope": "55Mn", "quadrupole_coupling_size_MHz": 14.2, "highest_NQR_line_MHz": 3.91}, "Pt": {"Vzz_1e21_V_per_m2": 12.6, "asymmetry": 0.75, "Vzz_axis": "along c"}, "Al": {"Vzz_1e21_V_per_m2": 0.23, "asymmetry": 0.16, "isotope": "27Al", "quadrupole_coupling_size_MHz": 0.814, "highest_NQR_line_MHz": 0.243}}}, "ground_state": {"method": "r²SCAN", "program": "dft", "energy_above_hull_meV_per_atom": 16, "magnetic_order": "antiferromagnetic"}, "notes_on_the_results": {"notes": ["By Löwdin's projections in the DFT code, Pt's d orbitals hold 9.10 electrons, and dxy + dx²−y² − (dxz + dyz)/2 − dz² is −0.05, with z along the axis of Vzz. These counts move charge from anions to cations, so they compare only between sites with like neighbours, and to about 0.03 electron. A positive imbalance makes Vzz more positive, but uneven p orbitals, which aren't counted, often outweigh it.", "The gradient at Pt is what is left of large parts that cancel.", "At Mn1, Mn2 and Al, a coarser mesh of k-points may change the gradient by up to a quarter, or by 0.04 × 10²¹ V/m² where it is small.", "The remaining notes are on the crystal's structure and ground state.", "In its magnetic order, a distortion strains the crystal by up to 0.4%, which is averaged out in the structure that is given."]}, "run_times": {"this_property": ["r²SCAN single point with electric field gradients (16 atoms, 864 k-points, spin-polarised): 2.7 min on 16 vCPUs (Intel Xeon).", "r²SCAN single point with electric field gradients on a coarser k-mesh as a check (16 atoms, 420 k-points, spin-polarised): 58 s on 16 vCPUs (Intel Xeon).", "r²SCAN single point (16 atoms, 400 k-points, spin-polarised): 52 s on 16 vCPUs (AMD EPYC).", "Together these used 72 vCPU-minutes."]}}